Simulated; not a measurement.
{"series": "The residual resistivity of RuSi (CsCl type) with defects, about 12 for each 100 of all the crystal's sites", "what_changes": "the defect", "about": "These values are gathered from the members' own records, and the series may have further members that aren't given here. A pair of members is compared in the methods that have both. The methods disagree on it if two put it in opposite orders, each by more than any stated margin, and it's otherwise too close to tell if one is within that margin. Signs are counted likewise. A percentage is null where the mean size is within the margin. Agreement between methods doesn't show that they're right.", "quantities": [{"quantity": "the residual resistivity, in µΩ·cm", "methods_and_checks": [{"for": ["O between the sites"], "about": "The Kubo–Greenwood formula on plane-wave DFT in VASP, with our own extrapolation from an added scattering rate η to none, in three random supercells of about 200 sites, with their atoms at rest after relaxations by a learned potential and then PBEsol. That potential alone chose the place between the sites. The cells' scatter leaves a value unsure by several per cent or more, in all the methods alike, so close members' order is unsure. We didn't calculate whether a crystal would hold so much disorder. We compared about 680 of our results with about 3 defects for each 100 sites, in PBEsol, with the dilute limit by another method and program, which they needn't match exactly. In hosts with ample carriers, about 530 defects with no spin gave a median of 0.99 times that limit, with four fifths between 0.78 and 1.22 times, and all between 0.3 and 2.5. Another 70 weak scatterers, whose limit is under 5 µΩ·cm, gave 0.8 to 2.3 times, and 34 that were run with spin 0.2 to 1.9. In semimetals and other hosts with few carriers, 46 gave 0.1 to 3.3 times. That leaves out the cases that we call unresolved and ten whose guests lay in another place, and no larger amount was compared. The functionals share these errors, so their spread is no bound on them. This method narrowly passed its lab check on crystals. r²SCAN (or PBEsol, for three with moments) was off by a factor of 1.32 on average, where our limit for passing is 1.35, against the measured residual resistivities of 21 crystals with 2 to 26% of vacancies or solutes. It gave 0.6 to 1.3 times the measured value, but 3.5 times for one nitride whose perfect crystal is unstable. It put in the right order all ten pairs that differ only in amount, and whose measured values differ by over 20%. None had interstitials or exchanged atoms, and none was of NiAl, TiN, Ru, Mo, Rh or Ir."}, {"for": ["Si on sites of Ru", "vacancies on sites of Ru", "vacancies on sites of Si"], "about": "The Kubo–Greenwood formula on plane-wave DFT in VASP, with our own extrapolation from an added scattering rate η to none, in three random supercells of about 200 sites, with their atoms at rest after relaxations by a learned potential and then PBEsol. The cells' scatter leaves a value unsure by several per cent or more, in all the methods alike, so close members' order is unsure. We didn't calculate whether a crystal would hold so much disorder. We compared about 680 of our results with about 3 defects for each 100 sites, in PBEsol, with the dilute limit by another method and program, which they needn't match exactly. In hosts with ample carriers, about 530 defects with no spin gave a median of 0.99 times that limit, with four fifths between 0.78 and 1.22 times, and all between 0.3 and 2.5. Another 70 weak scatterers, whose limit is under 5 µΩ·cm, gave 0.8 to 2.3 times, and 34 that were run with spin 0.2 to 1.9. In semimetals and other hosts with few carriers, 46 gave 0.1 to 3.3 times. That leaves out the cases that we call unresolved and ten whose guests lay in another place, and no larger amount was compared. The functionals share these errors, so their spread is no bound on them. This method narrowly passed its lab check on crystals. r²SCAN (or PBEsol, for three with moments) was off by a factor of 1.32 on average, where our limit for passing is 1.35, against the measured residual resistivities of 21 crystals with 2 to 26% of vacancies or solutes. It gave 0.6 to 1.3 times the measured value, but 3.5 times for one nitride whose perfect crystal is unstable. It put in the right order all ten pairs that differ only in amount, and whose measured values differ by over 20%. None had interstitials or exchanged atoms, and none was of NiAl, TiN, Ru, Mo, Rh or Ir."}], "members": [{"member": "O between the sites", "note": "Above about 300 µΩ·cm, localisation and the functionals' too small gaps matter, so the true value may be far higher. In the relaxation up to 15 of a cell's atoms on sites moved by over 0.6 Å, so many of its defects may have changed their form, and the name says only how they began. A cell changed its shape by 3%, which a film's surroundings might not allow.", "r²SCAN": 399.0, "PBEsol": 357.0, "LDA": 351.0}, {"member": "Si on sites of Ru", "note": "Above about 300 µΩ·cm, localisation and the functionals' too small gaps matter, so the true value may be far higher. In the relaxation up to 42% of a cell's atoms on sites moved by over 0.6 Å, so the lattice has partly rebuilt itself, and the name says only how it began. A cell changed its shape by 5%, which a film's surroundings might not allow. A relaxation stopped early, with forces of up to 0.26 eV/Å and pressures of up to 0.1 GPa.", "r²SCAN": 400.0, "PBEsol": 365.0, "LDA": 359.0}, {"member": "vacancies on sites of Ru", "note": "In PBEsol and LDA the cells differ so much that the value is over 15% unsure.", "r²SCAN": 109.0, "PBEsol": 106.0, "LDA": 104.0}, {"member": "vacancies on sites of Si", "r²SCAN": 67.4, "PBEsol": 62.2, "LDA": 61.4}], "agreement": {"margin": 2.0, "all methods": {"on_each_member's_sign": {"agree": 4, "disagree": 0}, "on_each_pair's_order": {"agree": 5, "disagree": 0, "too_close_to_tell": 1}}, "PBEsol against r²SCAN": {"on_each_member's_sign": {"agree": 4, "disagree": 0}, "on_each_pair's_order": {"agree": 5, "disagree": 0, "too_close_to_tell": 1}, "mean_difference": -21.3, "mean_absolute_difference_as_percent_of_the_mean_size": 8.7, "mean_absolute_difference_in_changes_between_members_as_percent_of_their_mean_size": 11.4}, "LDA against r²SCAN": {"on_each_member's_sign": {"agree": 4, "disagree": 0}, "on_each_pair's_order": {"agree": 5, "disagree": 0, "too_close_to_tell": 1}, "mean_difference": -25.0, "mean_absolute_difference_as_percent_of_the_mean_size": 10.3, "mean_absolute_difference_in_changes_between_members_as_percent_of_their_mean_size": 12.7}}}]}